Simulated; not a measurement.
{"formula": "BaSn2Cl6", "space_group": "C2/m", "property": "effective masses", "method": {"name": "r²SCAN+rVV10 without spin–orbit coupling or phonons, as the bare bands' conductivity masses, averaged over each edge's carriers at 300 K", "program": "The DFT code and BoltzTraP2 26.3.1", "known_error": "In our tests against HSE06 with spin–orbit coupling, r²SCAN's mean masses were 8% off for the electrons of 12 semiconductors and 13% off for the holes of nine, which were mostly too light."}, "notes": ["The layers lie in the ab plane.", "A carrier's mass is the harmonic mean over directions.", "The distance to the next band is the least at one k-point, among the states within 0.1 eV of the edge.", "Spin–orbit coupling on its heavy atoms can change the masses markedly.", "Values are capped at 50 mₑ. A heavier mass is only rough, and the interpolation's noise can make it far too light.", "Coordinates of k are in the reciprocal axes of the conventional cell.", "The remaining notes are on the crystal's structure and ground state.", "The gap of a halide in r²SCAN+rVV10 is typically 25 to 35% too narrow, by our tests."], "caution": "The crystal's structure or ground state is in some doubt; see the notes after the results.", "structure": {"cell": {"a": 11.079, "b": 5.437, "c": 9.778, "beta": 114.28}, "sites": [["Ba", "2a", 0, 0, 0], ["Sn", "4i", 0.2201, 0, 0.6545], ["Cl", "4i", 0.0012, 0, 0.6789], ["Cl", "4i", 0.2889, 0, 0.293], ["Cl", "4i", 0.3329, 0, 0.9476]], "relaxed_in": "r²SCAN+rVV10", "starting_structure": "a calculated one from the Alexandria database"}, "values": {"electron_mass_mₑ": 0.63, "electron_masses_by_direction_mₑ": {"along b": 0.26, "along a": 1.1, "normal to the ab plane": "over 50"}, "electron_mass_within_layers_mₑ": 0.42, "electron_density_of_states_mass_mₑ": 2.7, "effective_density_of_conduction_states_at_300_K_per_cm3": 1.1e+20, "conduction_bottom_at": "near k = (0, 0.41, 0.49)", "distance_to_the_next_conduction_band_eV": 0.32, "hole_mass_mₑ": 1.8, "hole_masses_by_direction_mₑ": {"along b": 1.1, "at 4° from c": 1.6, "at 4° from the normal to the bc plane": 15}, "hole_mass_within_layers_mₑ": 1.8, "hole_density_of_states_mass_mₑ": 3.7, "effective_density_of_valence_states_at_300_K_per_cm3": 1.8e+20, "valence_top_at": "near k = (0, 0.41, 0.49)", "distance_to_the_next_valence_band_eV": 0.03}, "ground_state": {"method": "r²SCAN+rVV10", "program": "dft", "energy_above_hull_meV_per_atom": 49, "magnetic_order": "none"}, "notes_on_the_results": {"notes": ["Electrons, whose edge lies at a point near k = (0, 0.41, 0.49): 0.26 mₑ along b, 1.05 along a and 64 normal to the ab plane, with a harmonic mean of 0.63. Within the layers the mass runs from 0.26 mₑ along b to 1.05 along a, with a harmonic mean of 0.42. Their density-of-states mass, with all bands and valleys, is 2.68 mₑ. At the edge's own wavevector, the next band lies 0.53 eV higher. Among the states within 0.1 eV of the edge, that vertical distance falls to about 0.32 eV.", "The remaining notes are on the crystal's structure and ground state.", "The crystal's relaxation moved far from the starting structure."]}, "run_times": {"this_property": ["r²SCAN+rVV10 single point with band energies, 6 runs (9 atoms, 50 k-points): from 5 s (bands at 196 k-points) to 12 s (bands at 320 k-points) on 16 vCPUs (AMD EPYC), summing to 57 s.", "r²SCAN+rVV10 single point with band energies (9 atoms, 50 k-points, bands at 2 k-points): 9 s on 4 vCPUs (Intel Xeon).", "BoltzTraP2, band interpolation and Boltzmann transport (9 atoms, 4 bands, 737 irreducible k-points): 22 s on 4 vCPUs (Intel Xeon).", "Together these used 17 vCPU-minutes."]}}